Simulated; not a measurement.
{"material": "amorphous SiO₂/largely crystalline HfO₂ with an oxide layer of 75% Mg and 25% B", "family": "dipole layers between amorphous silica and largely crystalline hafnia", "design": {"dopant": "Mg", "codopant": "B", "share": 25}, "added_cations_1e14_per_cm2": {"B": 1.81, "Mg": 5.44}, "method": "Learned potentials made this structure. NEP89 quenched the two films, and PET-MAD relaxed them, and then, with every mass set to 25 u, melted the middle of the stack at 5000 K, held it at 3200 K for 4.5 ps, cooled it to 1400 K in 9 ps and then to 100 K, and relaxed it. r²SCAN at 500 eV (PAW, Γ point, dipole correction) then relaxed it for up to 12 steps, towards 0.12 eV/Å. Atoms tagged 0 stayed where the potentials put them, and those tagged 2 moved as one body. The undoped stacks' and crystalline oxides' values were calculated beforehand in the DFT code, with the same PAW files. A threshold shift is the vacuum step of a blank, which is the same stack with a layer of HfO₂, less this stack's.", "check_against_measurements": "This method missed its check: for six elements, differences between mean shifts were 0.32 V off, where 0.25 was allowed and predicting no change gives 0.44. That supports a large change's direction, and not its size. The other quantities are unchecked.", "limits": "There is no silicon channel, gate metal or fixed charge, and the layer was put at the interface by hand. The potentials have no explicit long-range electrostatics. PET-MAD's energies favour large dipoles more than r²SCAN's do, so it probably exaggerates differences between layers. The slab's free faces can set its gap. The melt's height is fixed by an assumed volume for each oxide, which the added thickness mostly repeats.", "note": "This is one small glass. Its step scatters from glass to glass by 0.6 to 1.2 V, depending on the layer, so only the mean of many is a prediction. A state's shares are as the DFT code divides it among the atoms, and another division would give other shares.", "zero_of_the_shifts": "The blank only adds HfO₂ to HfO₂, which should shift nothing, yet its vacuum step lies 0.26 ± 0.05 V from that of the stack with no layer, for an unknown cause. So the zero of these shifts is unsure by about that much, and those from the blank were mostly more negative than the measured ones. This layer's mean shift is negative from the blank and positive from the stack with no layer, so the calculation doesn't show which way it moves a threshold.", "threshold_shift_of_all_cells_V": {"mean": -0.248, "standard_error": 0.075, "cells": 127, "mean_from_the_stack_with_no_layer": 0.017}, "r2SCAN": {"vacuum_step_hafnia_less_silica_eV": -1.049, "slab_gap_eV": 4.454, "highest_filled_state_shares": {"Si": 0.0, "O": 0.95, "Hf": 0.04, "B": 0.0, "Mg": 0.01}, "lowest_empty_state_shares": {"Si": 0.0, "O": 0.4, "Hf": 0.59, "B": 0.0, "Mg": 0.0}, "threshold_shift_V": -0.355, "largest_force_left_eV_per_angstrom": 0.108, "dopants": {"B": {"effective_coordination_number": 2.98, "oxygen_bond_angstrom": 1.381, "share_of_its_oxygens_on_Si": 0.0, "share_of_its_oxygens_on_Hf": 0.67}, "Mg": {"effective_coordination_number": 4.03, "oxygen_bond_angstrom": 2.022, "share_of_its_oxygens_on_Si": 0.21, "share_of_its_oxygens_on_Hf": 0.68}}, "Si_O_Si_bridges": 46, "oxygens_on_one_Si": 4, "O_O_bonds": 0}, "structure_from_the_learned_potentials": {"cell_angstrom": [10.5, 10.5, 28.0], "elements": "Si O Si O O Si Si O Si O O O O Si O Si O O O O Si O Si O O Si Si Si O O O O Si O O Si O O O Si O O O Si O Si O O O O O O O Si Si O O O O O O O Si Si Si O Si O O Si O O O Hf O O O Hf Hf O Hf O O O O O O O O O O Hf O O O Hf O O O Hf O O O O O Hf O O O Hf O Hf O Hf Hf O Hf O O O O O Hf Hf O Hf Hf O O O Hf O Hf Hf O O Hf O O O Hf O Hf Hf O O B Mg Mg O Mg B O Mg Mg O O O O Mg O", "tags": "00001100011011111111101000011110101011010100110101001100111000000000110012211121221212212221111111212211222122122122121112221111221221122122211111111111111111111", "positions_angstrom": [[4.75, 7.036, 8.655], [2.42, 5.132, 5.909], [0.911, 1.338, 6.174], [9.968, 1.146, 5.405], [8.498, 0.567, 11.985], [7.358, 5.681, 9.289], [4.015, 5.354, 6.287], [6.361, 6.863, 8.865], [9.177, 10.267, 5.838], [10.287, 8.197, 9.9], [5.89, 0.466, 11.907], [8.077, 5.046, 8.008], [3.813, 6.186, 12.567], [4.4, 0.356, 11.201], [6.563, 4.534, 10.107], [0.154, 8.292, 11.491], [3.179, 4.706, 10.315], [1.71, 7.746, 11.65], [4.628, 0.708, 9.598], [2.213, 8.763, 9.351], [1.802, 4.703, 9.45], [4.184, 5.686, 7.896], [2.955, 8.221, 10.683], [8.884, 2.545, 8.12], [4.571, 6.675, 5.499], [6.017, 2.934, 6.262], [1.333, 4.062, 6.503], [7.186, 1.273, 11.35], [5.254, 8.942, 14.356], [7.446, 5.352, 12.476], [3.988, 9.226, 11.462], [9.097, 10.41, 7.478], [0.847, 3.626, 12.076], [2.568, 8.235, 5.518], [3.286, 1.164, 11.94], [8.727, 3.839, 7.147], [0.267, 9.859, 11.938], [7.114, 1.227, 9.721], [7.56, 3.459, 6.057], [8.046, 6.782, 11.887], [10.188, 4.301, 6.51], [7.307, 2.778, 11.91], [1.618, 2.688, 5.668], [0.97, 7.788, 8.871], [1.349, 6.227, 9.057], [10.052, 0.752, 11.513], [4.386, 8.223, 7.595], [0.311, 2.046, 12.174], [6.209, 0.022, 7.514], [9.947, 0.856, 9.913], [0.701, 8.116, 7.336], [10.209, 9.089, 5.318], [0.707, 4.071, 10.504], [3.611, 4.738, 11.92], [6.171, 10.5, 5.884], [0.667, 1.459, 7.774], [8.334, 6.426, 10.328], [5.043, 3.966, 12.14], [4.073, 7.194, 10.098], [5.818, 1.536, 5.423], [7.659, 10.104, 5.308], [1.819, 3.884, 8.024], [4.148, 8.184, 5.972], [5.887, 1.155, 8.624], [1.2, 8.951, 6.032], [4.926, 4.071, 5.87], [9.696, 1.158, 8.364], [5.078, 9.391, 5.383], [0.068, 4.564, 13.123], [6.579, 4.197, 11.698], [1.77, 10.483, 6.044], [5.759, 2.565, 7.833], [3.879, 5.98, 17.0], [4.291, 2.431, 22.268], [0.29, 9.435, 20.679], [6.667, 4.171, 19.03], [1.476, 2.496, 17.274], [5.312, 9.423, 18.535], [6.956, 7.681, 21.165], [3.832, 0.256, 15.15], [4.293, 5.93, 22.266], [3.147, 0.682, 22.689], [9.411, 7.398, 18.43], [5.59, 7.679, 22.637], [8.148, 7.588, 15.186], [0.292, 5.933, 20.679], [5.541, 9.434, 20.681], [9.52, 4.468, 15.831], [0.338, 4.181, 22.634], [8.066, 2.431, 20.876], [8.069, 5.931, 20.874], [2.738, 4.232, 17.248], [6.669, 7.748, 18.992], [9.296, 9.499, 17.049], [4.22, 4.18, 18.733], [5.408, 5.866, 18.535], [6.908, 2.367, 17.111], [1.407, 0.609, 18.954], [8.397, 4.181, 22.687], [0.083, 5.769, 18.624], [5.538, 2.432, 20.68], [3.149, 7.682, 22.688], [9.329, 0.65, 19.041], [9.197, 9.479, 14.347], [0.287, 2.43, 20.676], [9.542, 2.43, 22.264], [3.146, 4.182, 22.692], [4.162, 0.587, 18.353], [5.588, 4.18, 22.637], [9.545, 9.43, 22.267], [6.613, 0.656, 19.068], [9.542, 5.93, 22.264], [0.34, 0.682, 22.636], [7.849, 7.752, 17.236], [1.706, 4.181, 21.163], [2.819, 9.432, 20.877], [2.709, 0.88, 16.91], [5.541, 5.931, 20.68], [9.592, 1.671, 16.711], [1.429, 7.739, 19.025], [1.54, 4.296, 19.021], [8.399, 0.683, 22.692], [4.293, 9.431, 22.266], [6.956, 0.681, 21.166], [1.535, 9.451, 16.956], [0.165, 9.435, 18.575], [0.346, 5.489, 14.923], [3.942, 2.589, 16.819], [2.816, 2.432, 20.878], [2.82, 5.93, 20.877], [5.372, 2.481, 18.455], [5.589, 0.683, 22.638], [1.705, 0.68, 21.162], [2.736, 7.645, 17.401], [4.125, 7.749, 18.831], [8.068, 9.432, 20.883], [1.707, 7.681, 21.163], [1.378, 1.123, 15.078], [8.398, 7.678, 22.691], [0.34, 7.682, 22.635], [6.955, 4.181, 21.163], [6.915, 5.948, 17.135], [7.997, 0.656, 17.512], [0.002, 2.304, 18.615], [6.934, 7.868, 12.357], [2.434, 3.726, 12.548], [4.468, 9.547, 15.306], [4.968, 7.728, 12.751], [2.771, 1.35, 13.735], [9.474, 4.097, 18.508], [7.924, 4.156, 17.221], [9.352, 8.182, 14.787], [9.531, 7.413, 12.298], [0.045, 10.257, 15.566], [0.341, 2.743, 15.606], [4.201, 8.932, 16.56], [1.802, 4.203, 15.355], [0.044, 7.54, 14.923], [6.751, 9.526, 17.04], [7.239, 9.005, 13.97], [1.271, 6.105, 16.997]]}, "structure_after_r2SCAN": {"cell_angstrom": [10.5, 10.5, 28.0], "elements": "Si O Si O O Si Si O Si O O O O Si O Si O O O O Si O Si O O Si Si Si O O O O Si O O Si O O O Si O O O Si O Si O O O O O O O Si Si O O O O O O O Si Si Si O Si O O Si O O O Hf O O O Hf Hf O Hf O O O O O O O O O O Hf O O O Hf O O O Hf O O O O O Hf O O O Hf O Hf O Hf Hf O Hf O O O O O Hf Hf O Hf Hf O O O Hf O Hf Hf O O Hf O O O Hf O Hf Hf O O B Mg Mg O Mg B O Mg Mg O O O O Mg O", "tags": "00001100011011111111101000011110101011010100110101001100111000000000110012211121221212212221111111212211222122122122121112221111221221122122211111111111111111111", "positions_angstrom": [[4.75, 7.036, 8.655], [2.42, 5.132, 5.909], [0.911, 1.338, 6.174], [9.968, 1.146, 5.405], [8.482, 0.563, 11.963], [7.349, 5.669, 9.282], [4.015, 5.354, 6.287], [6.361, 6.863, 8.865], [9.177, 10.267, 5.838], [10.278, 8.198, 9.884], [5.879, 0.453, 11.885], [8.077, 5.046, 8.008], [3.744, 6.164, 12.558], [4.391, 0.352, 11.176], [6.539, 4.533, 10.098], [0.139, 8.282, 11.474], [3.172, 4.709, 10.291], [1.698, 7.745, 11.632], [4.625, 0.702, 9.578], [2.206, 8.77, 9.339], [1.796, 4.702, 9.436], [4.184, 5.686, 7.896], [2.942, 8.226, 10.669], [8.884, 2.545, 8.12], [4.571, 6.675, 5.499], [6.017, 2.934, 6.262], [1.333, 4.062, 6.503], [7.17, 1.269, 11.337], [5.225, 8.891, 14.226], [7.428, 5.339, 12.459], [3.973, 9.233, 11.435], [9.097, 10.41, 7.478], [0.822, 3.607, 12.013], [2.568, 8.235, 5.518], [3.284, 1.169, 11.902], [8.727, 3.839, 7.147], [0.254, 9.846, 11.92], [7.113, 1.234, 9.712], [7.56, 3.459, 6.057], [8.041, 6.753, 11.851], [10.188, 4.301, 6.51], [7.276, 2.769, 11.907], [1.618, 2.688, 5.668], [0.97, 7.788, 8.871], [1.349, 6.228, 9.05], [10.034, 0.736, 11.498], [4.386, 8.223, 7.595], [0.283, 2.035, 12.146], [6.209, 0.022, 7.514], [9.943, 0.837, 9.902], [0.701, 8.116, 7.336], [10.209, 9.089, 5.318], [0.688, 4.045, 10.446], [3.578, 4.719, 11.897], [6.171, 10.5, 5.884], [0.667, 1.459, 7.774], [8.357, 6.381, 10.306], [5.017, 3.966, 12.124], [4.067, 7.199, 10.094], [5.818, 1.536, 5.423], [7.659, 10.104, 5.308], [1.819, 3.884, 8.024], [4.148, 8.184, 5.972], [5.887, 1.155, 8.624], [1.2, 8.951, 6.032], [4.926, 4.071, 5.87], [9.696, 1.158, 8.364], [5.078, 9.391, 5.383], [0.014, 4.562, 13.014], [6.552, 4.189, 11.688], [1.77, 10.483, 6.044], [5.759, 2.565, 7.833], [3.839, 5.887, 16.831], [4.234, 2.34, 22.074], [0.233, 9.344, 20.486], [6.615, 4.079, 18.83], [1.401, 2.443, 17.114], [5.266, 9.323, 18.35], [6.9, 7.59, 20.971], [3.799, 0.172, 15.062], [4.236, 5.839, 22.073], [3.09, 0.591, 22.496], [9.364, 7.301, 18.227], [5.533, 7.589, 22.444], [8.136, 7.485, 15.008], [0.236, 5.842, 20.485], [5.484, 9.343, 20.487], [9.498, 4.438, 15.72], [0.281, 4.09, 22.44], [8.01, 2.34, 20.682], [8.012, 5.841, 20.68], [2.697, 4.145, 17.073], [6.628, 7.664, 18.794], [9.249, 9.409, 16.87], [4.176, 4.084, 18.552], [5.355, 5.771, 18.344], [6.853, 2.272, 16.923], [1.352, 0.528, 18.746], [8.34, 4.091, 22.493], [0.032, 5.671, 18.44], [5.481, 2.342, 20.487], [3.092, 7.591, 22.495], [9.268, 0.557, 18.852], [9.134, 9.423, 14.21], [0.23, 2.339, 20.483], [9.485, 2.339, 22.07], [3.089, 4.091, 22.498], [4.113, 0.478, 18.186], [5.531, 4.09, 22.443], [9.488, 9.34, 22.074], [6.566, 0.555, 18.869], [9.485, 5.839, 22.071], [0.284, 0.592, 22.443], [7.798, 7.653, 17.052], [1.649, 4.091, 20.97], [2.762, 9.342, 20.683], [2.611, 0.806, 16.811], [5.484, 5.84, 20.486], [9.532, 1.595, 16.529], [1.371, 7.637, 18.845], [1.5, 4.242, 18.834], [8.342, 0.592, 22.498], [4.236, 9.341, 22.072], [6.899, 0.591, 20.972], [1.492, 9.357, 16.796], [0.11, 9.328, 18.386], [0.323, 5.454, 14.818], [3.873, 2.488, 16.658], [2.759, 2.342, 20.685], [2.763, 5.84, 20.684], [5.323, 2.382, 18.265], [5.532, 0.592, 22.445], [1.648, 0.59, 20.968], [2.699, 7.55, 17.239], [4.075, 7.652, 18.675], [8.011, 9.341, 20.69], [1.65, 7.591, 20.969], [1.342, 1.043, 14.954], [8.342, 7.588, 22.497], [0.283, 7.592, 22.442], [6.898, 4.091, 20.969], [6.854, 5.865, 16.939], [7.943, 0.561, 17.316], [-0.088, 2.218, 18.431], [6.918, 7.847, 12.251], [2.4, 3.701, 12.486], [4.426, 9.463, 15.18], [4.968, 7.658, 12.681], [2.799, 1.32, 13.7], [9.41, 4.008, 18.355], [7.868, 4.072, 17.036], [9.324, 8.121, 14.629], [9.521, 7.388, 12.264], [0.036, 10.143, 15.39], [0.28, 2.669, 15.431], [4.158, 8.787, 16.39], [1.759, 4.123, 15.183], [0.041, 7.527, 14.785], [6.697, 9.431, 16.83], [7.194, 8.977, 13.875], [1.23, 6.031, 16.811]]}, "run_times": ["melt and quench of 2 cells with the learned potential PET-MAD, 64 runs (161 atoms): 2,740 to 5,607 s each on 4 vCPUs (AMD EPYC, Intel Xeon).", "r²SCAN relaxation, 128 runs (161 atoms): 110 to 922 s each on 16 vCPUs (AMD EPYC, Intel Xeon).", "HSE06 single point, 4 runs (161 atoms): 529 to 701 s each on 16 vCPUs (AMD EPYC, Intel Xeon)."]}